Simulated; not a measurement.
{"formula": "Zr2NiAs2", "space_group": "P6_3/mmc", "property": "surface energy and work function", "of": {"face": "(1 0 -1 4)", "termination": "As, with Zr at 0.27 Å beneath it as cut"}, "method": {"name": "r²SCAN on a slab", "program": "dft", "known_error": "In our r²SCAN tests, work functions were 0.2 eV too low on average and up to 0.7 (37 faces of 16 crystals), and five elements' mean surface energies within 21% of measurement; compounds' are untested."}, "notes": ["The slab has no spin, so any moment that Ni would take up at the face is left out.", "The surface stress is rough: in our test on one face of a metal, it went from 0.8 to 1.9 N/m with the mesh and the thickness.", "The cut breaks 16.2 Zr–As (2.70 to 2.90 Å), 10.8 Zr–Zr (3.65 to 3.73 Å), 8.1 Zr–Ni (2.90 Å) and 2.7 Ni–As (2.26 Å) bonds per nm², for the two new faces together.", "The slab is bare and stoichiometric. A learned potential (PET-OMat) chose its cut and starting positions, from which r²SCAN relaxed it. A reconstruction may have been missed, and no other thickness was tried."], "values": {"surface_energy_J_per_m2": 1.39, "work_function_eV": 4.0, "tensile_surface_stress_averaged_over_directions_N_per_m": 2.0, "outer_atoms_move_out_from_slab_middle_A": {"As": 0.0}}, "structure": {"cell": {"a": 3.906, "c": 13.258}, "sites": [["Zr", "4f", "1/3", "2/3", 0.6122], ["Ni", "2b", 0, 0, 0.25], ["As", "2a", 0, 0, 0], ["As", "2c", "1/3", "2/3", 0.25]], "relaxed_in": "r²SCAN", "starting_structure": "a calculated one from the Materials Project", "slab": {"atoms": 50, "thickness_A": 11.8, "surface_cell": {"a": 3.91, "b": 18.94, "gamma": 90.0}}}, "ground_state": {"method": "r²SCAN", "program": "dft", "energy_above_hull_meV_per_atom": 0, "magnetic_order": "none"}, "run_times": {"this_property": ["The learned potential PET-OMat, first guess at the structure, which DFT may not use (10 atoms): 13 s on 4 vCPUs (AMD EPYC).", "The learned potential PET-OMat, screening and relaxations of candidate slabs, 3 runs (at most 112 atoms): from 31 s (1 face) to 3.2 min (14 faces) on 16 vCPUs, summing to 5.2 min.", "r²SCAN relaxation in a fixed cell, 5 runs (cell with vacuum): from 12 s (10 atoms, 100 k-points, 5 steps) to 3.2 min (50 atoms, 20 k-points, 8 steps) on 16 vCPUs (AMD EPYC), summing to 6.4 min.", "r²SCAN single point, 6 runs: from 27 s (20 atoms, 112 k-points, cell with vacuum) to 80 s (10 atoms, 1,176 k-points) on 16 vCPUs (AMD EPYC), summing to 5.2 min.", "r²SCAN single point, 3 runs (10 atoms): from 24 s (980 k-points) to 96 s (1,400 k-points) on 4 vCPUs (AMD EPYC), summing to 2.6 min.", "Together these used 4.7 vCPU-hours.", "These runs were for 5 cuts of its faces together."]}}